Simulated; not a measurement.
{"formula": "Ba5PtAg2O", "space_group": "Cmc2_1", "property": "orbital make-up of the electronic states", "method": {"name": "r²SCAN, with Löwdin's projections of the states", "program": "our DFT code", "known_error": "In our tests on 61 crystals, our DFT code and VASP agreed within 0.05 eV on a centre and 1 point on a share nine times in ten, but another choice of orbitals often changes a share by 10 to 60% of itself, and typically moves a centre by 0.1 eV, or by 0.3 for an early metal's d and 0.7 for a metal's p."}, "notes": ["Our DFT code projects the states on free atoms' orbitals, made orthogonal by Löwdin's method, and our own script averages over energy, so counts and shares are approximate.", "A shell's centre is the mean energy of the middle 80% of its filled states, over all its element's atoms, and its marks are the means around their 10% and 90% points. Its count includes its share of the bonds, so a formally empty shell has one too.", "What a shell has below the lowest energy that is counted, as in the 2s bands of N, O and F, is left out, so its count can be short.", "Energies are from the Fermi level, and states are counted down to −12 eV, or −17 for Ba 5p. A shell may have gaps between its marks, so its centre is a mean and needn't be a level. Weight in a distant band can pull a mark far out, and the centre too.", "Densities of states are of both spins, and are converged to about 5%, except beside narrow peaks and in dips. Those at the Fermi level are averaged over about 0.1 eV, so beside a steep edge they take in its tail.", "The rest of the states lies in shells that aren't named, such as most elements' outer s, or in no orbital, as between the atoms. Most metals' empty p shells aren't projected on, so their neighbours' counts and shares take in part of that weight.", "The empty d shell of Ba is projected on for the shares, and not for the counts.", "The d shell of Ba is wide enough to take in part of the neighbours' states, so its weight at the Fermi level can be too high.", "These states are calculated without spin–orbit coupling, which would split Ba 5p and Pt 5d."], "structure": {"cell": {"a": 4.574, "b": 20.111, "c": 14.401}, "sites": [["Ba", "4a", 0, 0.003, 0], ["Ba", "4a", 0, 0.1552, 0.245], ["Ba", "4a", 0, 0.1777, 0.6125], ["Ba", "4a", 0, 0.2055, 0.9071], ["Ba", "4a", 0, 0.4624, 0.227], ["Pt", "4a", 0, 0.306, 0.2627], ["Ag", "4a", 0, 0.3716, 0.5642], ["Ag", "4a", 0, 0.3847, 0.9152], ["O", "4a", 0, 0.0522, 0.6472]], "relaxed_in": "r²SCAN", "starting_structure": "a calculated one from the Alexandria database"}, "values": {"filled_shells": {"Ba 5p": {"electrons_per_atom": 5.9, "centre_eV": -14.13, "lower_mark_eV": -14.4, "upper_mark_eV": -13.6}, "Pt 5d": {"electrons_per_atom": 9.5, "centre_eV": -2.97, "lower_mark_eV": -3.2, "upper_mark_eV": -2.8}, "Ag 4d": {"electrons_per_atom": 9.9, "centre_eV": -4.83, "lower_mark_eV": -4.9, "upper_mark_eV": -4.7}, "O 2p": {"electrons_per_atom": 5.3, "centre_eV": -3.62, "lower_mark_eV": -3.9, "upper_mark_eV": -3.2}}, "states_at_the_fermi_level_per_eV_per_atom": 0.53, "mean_states_per_eV_per_atom_in_ranges_from_the_fermi_level": {"−1.5 to 0 eV": 0.3, "−0.3 to 0 eV": 0.56, "0 to 0.3 eV": 0.54, "0 to 1.5 eV": 0.93}, "shares_at_the_fermi_level_percent": {"Ba 5d": 62, "O 2p": 1, "Pt 5d": 1, "Ag 4d": 1, "the rest": 36}, "states_at_the_fermi_level_per_eV_per_atom_of_its_element": {"Ba 5d": 0.59, "Pt 5d": 0.05, "Ag 4d": 0.014, "O 2p": 0.056}}, "ground_state": {"method": "r²SCAN", "program": "our DFT code", "energy_above_hull_meV_per_atom": 52, "magnetic_order": "none"}, "notes_on_the_results": {"notes": ["Within 1.5 eV of the Fermi level the density of states, per eV and atom and averaged over about 0.1 eV, is highest (1.36) at +1.45 eV. Unaveraged, it is under 0.002, as in a gap or a very light band, from about −2.02 to −0.97 eV."]}, "run_times": {"this_property": ["Our DFT code, r²SCAN single point with density of states, 2 runs (18 atoms, 192 k-points, 1,125-point k-mesh for the density of states): 4.0 to 6.0 min each on 16 vCPUs (AMD EPYC).", "Of these, the runs added for the analysis of the shells (methods run: r²SCAN) used 96 vCPU-minutes.", "Of these, the runs added for the analysis of the Fermi level (methods run: r²SCAN) used 63 vCPU-minutes.", "A calculation may also rest on runs that weren't added for it."]}}